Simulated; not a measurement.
{"formula": "Cu2AgAu6", "space_group": "C2/m", "property": "relaxed structure and formation energy", "method": {"name": "r²SCAN", "program": "dft", "known_error": "On alloys and other crystals with few anions or none in our tests, it missed measured formation enthalpies by 0.05 eV per atom and volumes by 1.5% on average. Its competing phases and elements may have used any of our builds. Put on one zero, their energies agreed within 0.13 meV per atom in nine of ten, but about one magnetic run in fifty ended in another state."}, "notes": ["A learned potential took the relaxation's first steps, and DFT finished it. No distortion of lower symmetry was looked for, except any that an order of spins or orbitals brings, so the crystal may be unstable against one.", "The values with spin–orbit coupling rest on a further run, with no atom moved. All the others leave it out.", "The hull is built from a list of measured and predicted phases of these elements, in the same method. Most of those were relaxed by a learned potential and then loosely by DFT, which in a few left the potential's cell as it was.", "In our tests the cohesive energies of 22 transition metals missed by 0.4 eV per atom on average, and a compound carries its elements' errors in proportion.", "The states at the Fermi level are averaged over about 0.1 eV.", "A label such as Au1 counts that element's sites, in the structure's order.", "The formation energy is relative to fcc Cu, fcc Ag and fcc Au.", "Our list of phases has no other structure of this formula, so none was compared."], "structure": {"cell": {"a": 9.016, "b": 3.976, "c": 8.61, "beta": 108.18}, "sites": [["Cu", "4i", 0.328, 0, 0.7739], ["Ag", "2a", 0, 0, 0], ["Au", "4i", 0.002, 0, 0.3252], ["Au", "4i", 0.3323, 0, 0.1088], ["Au", "4i", 0.3309, 0, 0.4415]], "relaxed_in": "r²SCAN", "before_relaxation": {"source": "a calculated one from the Alexandria database", "space_group": "C2/m", "cell": {"a": 9.139, "b": 4.01, "c": 8.71, "beta": 107.61}, "sites": [["Cu", "4i", 0.328, 0, 0.7741], ["Ag", "2a", 0, 0, 0], ["Au", "4i", 0.0027, 0, 0.3259], ["Au", "4i", 0.3314, 0, 0.1096], ["Au", "4i", 0.3313, 0, 0.4415]]}}, "values": {"formation_energy_eV_per_atom": -0.017, "energy_above_hull_meV_per_atom": 38, "cohesive_energy_eV_per_atom": 3.48, "band_gap_eV": 0.0, "states_at_fermi_level_per_eV_per_atom": 0.27, "unenhanced_sommerfeld_coefficient_mJ_per_K2_per_mol_of_atoms": 0.63, "density_g_per_cm3": 16.05, "volume_Å3_per_atom": 16.29, "magnetic_order": "none", "formation_energy_with_spin_orbit_eV_per_atom": -0.022, "band_gap_with_spin_orbit_eV": 0.0, "states_at_fermi_level_with_spin_orbit_per_eV_per_atom": 0.28, "dimensions_of_bonding": 3, "is_polar": false, "nearest_neighbours_Å": {"Ag–Au": 2.79, "Cu–Au": 2.79, "Au–Au": 2.82}, "neighbours": {"Cu": "10 Au at 2.79 to 2.91 Å and 2 Ag at 2.87 Å [cuboctahedron]", "Ag": "8 Au (2 at 2.79, 4 at 2.83 and 2 at 2.85 Å) and 4 Cu at 2.87 Å [cuboctahedron]", "Au1": "1 Ag at 2.79 Å, 3 Cu (2 at 2.80 and 1 at 2.83 Å) and 8 Au at 2.82 to 3.02 Å [cuboctahedron]", "Au2": "5 Au (2 at 2.82, 2 at 2.83 and 1 at 2.87 Å), 4 Cu (2 at 2.82, 1 at 2.87 and 1 at 2.91 Å) and 3 Ag (2 at 2.83 and 1 at 2.85 Å) [cuboctahedron]", "Au3": "3 Cu (2 at 2.79 and 1 at 2.87 Å) and 9 Au at 2.82 to 2.90 Å [cuboctahedron]"}, "shortest_distances_of_other_pairs_Å": {"Cu–Cu": 3.98, "Ag–Ag": 3.98}, "lowest_mixture_of_other_formulas": [{"formula": "Cu2Au3", "space_group": "I4/mmm", "share_of_atoms": 0.556, "formation_energy_eV_per_atom": -0.05, "structure_is_from": "Alexandria"}, {"formula": "AgAu3", "space_group": "Pm-3m", "share_of_atoms": 0.444, "formation_energy_eV_per_atom": -0.06, "structure_is_from": "the Materials Project"}], "energy_above_that_mixture_meV_per_atom": 38}, "notes_on_the_results": {"notes": ["No lower state came from starting with parallel spins."]}, "run_times": {"relaxation_and_ground_state": ["The learned potential PET-MAD, first guess at the structure, which DFT may not use (9 atoms): 9 s on 4 vCPUs (Intel Xeon).", "r²SCAN single point, 2 runs (9 atoms): 11 s (240 k-points, light settings) and 15 s (72 k-points, spin-polarised) on 4 vCPUs (AMD EPYC).", "r²SCAN single point, 3 runs (9 atoms): from 9 s (240 k-points, spin-polarised, light settings) to 12 s (576 k-points) on 16 vCPUs (AMD EPYC), summing to 33 s.", "r²SCAN relaxation, 2 runs (9 atoms): 13 s (288 k-points, 5 steps) and 36 s (576 k-points, 10 steps) on 16 vCPUs (AMD EPYC).", "r²SCAN single point with band energies (9 atoms, 300 k-points, bands at 432 k-points): 29 s on 16 vCPUs (AMD EPYC).", "r²SCAN single point with density of states (9 atoms, 144 k-points, 1,152-point k-mesh for the density of states): 16 s on 16 vCPUs (AMD EPYC).", "r²SCAN+SOC single point with density of states (9 atoms, 144 k-points, 1,152-point k-mesh for the density of states): 53 s on 16 vCPUs (AMD EPYC).", "Together these used 50 vCPU-minutes."]}}